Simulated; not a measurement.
{"formula": "La3Ni3Ge", "space_group": "C2/m", "property": "plasma frequency and Fermi velocity", "method": {"name": "r²SCAN", "program": "The DFT code and BoltzTraP2 26.3.1", "known_error": "In our tests on 28 metals, its plasma frequencies missed the measured ones by 13% in the median and were mostly too high, most of all in the magnets Fe and FeSn, at 1.7 and 2.6 times the measured."}, "notes": ["BoltzTraP2 interpolated the bands from 1710 irreducible k-points. The sums over the Fermi surface are at 300 K, without spin–orbit coupling. The plasma frequency is Drude's, unscreened. All electrons are taken to have one mean free path λ, which isn't calculated. Correlations that make electrons heavier are left out."], "values": {"plasma_frequency_eV": 2.32, "rms_fermi_velocity_1e5_m_per_s": 2.21, "resistivity_times_mean_free_path_1e-16_ohm_m2": 22.2, "lowest_plasma_frequency_eV": 1.72, "highest_plasma_frequency_eV": 2.93, "resistivity_times_mean_free_path_along_best_axis_1e-16_ohm_m2": 14.7, "resistivity_times_mean_free_path_along_worst_axis_1e-16_ohm_m2": 36.1}, "structure": {"cell": {"a": 10.949, "b": 4.115, "c": 14.542, "beta": 110.94}, "sites": [["La", "4i", 0.0267, 0, 0.3866], ["La", "4i", 0.0989, 0, 0.9225], ["La", "4i", 0.2417, 0, 0.2296], ["Ni", "4i", 0.3552, 0, 0.4609], ["Ni", "4i", 0.3981, 0, 0.9233], ["Ni", "4i", 0.4426, 0, 0.765], ["Ge", "4i", 0.2562, 0, 0.5993]], "relaxed_in": "r²SCAN", "starting_structure": "a calculated one from the Alexandria database"}, "ground_state": {"method": "r²SCAN", "program": "dft", "energy_above_hull_meV_per_atom": 99, "magnetic_order": "none"}, "notes_on_the_results": {"notes": ["The plasma frequency is 2.93 eV along b, 2.13 at 4° from the normal to the ab plane and 1.72 at 4° from a, with a root mean square of 2.32. On their own k-mesh, these sums have 0.92 states per eV and atom at the Fermi level.", "The resistivity times λ is 14.7 × 10⁻¹⁶ Ω m² along b, 25.4 normal to the ab plane and 36.1 along a, with a harmonic mean of 22.2."]}, "run_times": {"this_property": ["r²SCAN single point with band energies, 8 runs (14 atoms, 144 k-points): from 29 s (bands at 82 k-points) to 90 s (bands at 855 k-points) on 16 vCPUs, summing to 7.1 min.", "BoltzTraP2, band interpolation and Boltzmann transport, 4 runs (14 atoms, 10 bands): from 2 s (82 irreducible k-points) to 13 s (1,710 irreducible k-points) on 4 vCPUs (AMD EPYC), summing to 22 s.", "Together these used 1.9 vCPU-hours."]}}